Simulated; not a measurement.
{"formula": "Sr5Ca3Si4", "space_group": "Pm", "property": "electric field gradients and quadrupole couplings", "method": {"name": "r²SCAN", "program": "dft", "known_error": "In our tests on 74 crystals, 83 quadrupole couplings of various elements lay typically 10% from the measured ones, and within 25% four times in five, though small ones can be far off."}, "notes": ["The gradients are for atoms at rest. Vzz is the tensor's principal value of largest size. A coupling is the size of eQVzz/h, for the isotope's tabulated quadrupole moment Q (Stone, IAEA, INDC(NDS)-0833, 2021). A site's number counts its element's sites in the structure's order."], "caution": "Some of these results are doubtful; see the notes after them.", "structure": {"cell": {"a": 8.112, "b": 4.983, "c": 9.218, "beta": 90.7}, "sites": [["Sr", "1a", 0, 0, 0], ["Sr", "1a", 0.1273, 0, 0.3999], ["Sr", "1a", 0.4943, 0, 0.1363], ["Sr", "1b", 0.4601, 0.5, 0.4981], ["Sr", "1b", 0.9493, 0.5, 0.649], ["Ca", "1a", 0.62, 0, 0.7482], ["Ca", "1b", 0.329, 0.5, 0.894], ["Ca", "1b", 0.8246, 0.5, 0.244], ["Si", "1a", 0.2434, 0, 0.7261], ["Si", "1a", 0.7327, 0, 0.4264], ["Si", "1b", 0.2084, 0.5, 0.2074], ["Si", "1b", 0.7077, 0.5, 0.9245]], "relaxed_in": "r²SCAN", "starting_structure": "a calculated one from the Materials Project"}, "values": {"sites": {"Sr1": {"Vzz_1e21_V_per_m2": 3.43, "asymmetry": 0.45, "isotope": "87Sr", "quadrupole_coupling_size_MHz": 25.3, "highest_NQR_line_MHz": 4.15}, "Sr2": {"Vzz_1e21_V_per_m2": 3.12, "asymmetry": 0.34, "isotope": "87Sr", "quadrupole_coupling_size_MHz": 23.0, "highest_NQR_line_MHz": 3.8}, "Sr3": {"Vzz_1e21_V_per_m2": 2.31, "asymmetry": 0.6, "isotope": "87Sr", "quadrupole_coupling_size_MHz": 17.0, "highest_NQR_line_MHz": 2.75}, "Sr4": {"Vzz_1e21_V_per_m2": 2.92, "asymmetry": 0.31, "isotope": "87Sr", "quadrupole_coupling_size_MHz": 21.5, "highest_NQR_line_MHz": 3.56}, "Sr5": {"Vzz_1e21_V_per_m2": 2.88, "asymmetry": 0.71, "isotope": "87Sr", "quadrupole_coupling_size_MHz": 21.2, "highest_NQR_line_MHz": 3.39}, "Ca1": {"Vzz_1e21_V_per_m2": 0.67, "asymmetry": 0.62, "Vzz_axis": "towards a neighbouring Si", "isotope": "43Ca", "quadrupole_coupling_size_MHz": 0.656, "highest_NQR_line_MHz": 0.135}, "Ca2": {"Vzz_1e21_V_per_m2": 0.97, "asymmetry": 0.86, "Vzz_axis": "towards a neighbouring Si", "isotope": "43Ca", "quadrupole_coupling_size_MHz": 0.958, "highest_NQR_line_MHz": 0.189}, "Ca3": {"Vzz_1e21_V_per_m2": 0.85, "asymmetry": 0.46, "Vzz_axis": "at 67° to its shortest bond (to Si)", "isotope": "43Ca", "quadrupole_coupling_size_MHz": 0.836, "highest_NQR_line_MHz": 0.175}, "Si1": {"Vzz_1e21_V_per_m2": 0.143, "asymmetry": 0.93}, "Si2": {"Vzz_1e21_V_per_m2": 0.57, "asymmetry": 0.17}, "Si3": {"Vzz_1e21_V_per_m2": -0.92, "asymmetry": 0.41}, "Si4": {"Vzz_1e21_V_per_m2": 0.5, "asymmetry": 0.2}}}, "ground_state": {"method": "r²SCAN", "program": "dft", "energy_above_hull_meV_per_atom": 4, "magnetic_order": "none"}, "notes_on_the_results": {"notes": ["Where the asymmetry is near 1, Vzz's sign and axis say little.", "The remaining notes are on the crystal's structure and ground state.", "At its size, the gap in r²SCAN is typically 20 to 40% too narrow, by our tests, and can be under half the real one."]}, "run_times": {"this_property": ["r²SCAN single point with electric field gradients (12 atoms, 96 k-points): 27 s on 4 vCPUs (AMD EPYC)."]}}